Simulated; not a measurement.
{"formula": "Li2WO4", "space_group": "C2/c", "property": "Bader charges", "method": {"name": "r²SCAN, with Bader's analysis of the density", "program": "our DFT code", "known_error": "In our tests on over 100 crystals, our DFT code's and VASP's mean charges of an element differed by 0.01 e in the median, and by about 0.3 e at most, in perchlorates, where our DFT code's match a calculation with all the electrons."}, "notes": ["Sites are numbered by element in the order of the structure's list, and are given only where an element's atoms differ by 0.05 e or more.", "A Bader charge is not an oxidation state: in a salt it's usually smaller, and in an alloy it also counts how the atoms share the space.", "Our own script averages the atoms' charges, and gives any maximum of the density on a bond between two like atoms of a non-metal or metalloid to those atoms.", "The values leave out spin–orbit coupling.", "The remaining notes are on the crystal's structure and ground state.", "A real form can lie above another if it is made at high pressure or temperature. DFT can also misrank two forms, as r²SCAN puts rutile above anatase, and hcp Co above bcc.", "In a wide-gap oxide of Ti, V, Nb, Ta, Mo or W, the gap in r²SCAN is typically 0 to 15% below the measured edge of absorption, by our tests."], "caution": "The crystal's structure or ground state is in some doubt; see the notes after the results.", "structure": {"cell": {"a": 9.755, "b": 5.917, "c": 4.986, "beta": 91.23}, "sites": [["Li", "8f", 0.1982, 0.1492, 0.2572], ["W", "4e", 0, 0.6732, 0.25], ["O", "8f", 0.1073, 0.3994, 0.0616], ["O", "8f", 0.1273, 0.1417, 0.6212]], "relaxed_in": "r²SCAN", "starting_structure": "a measured one from the Crystallography Open Database"}, "values": {"mean_charges_e": {"Li": 0.91, "W": 3.1, "O": -1.23}, "charges_of_unlike_sites_e": {"O1": -1.26, "O2": -1.19}, "mean_basin_volumes_Å3": {"Li": 3.1, "W": 8.9, "O": 14.2}}, "ground_state": {"method": "r²SCAN", "program": "our DFT code", "energy_above_hull_meV_per_atom": 7, "magnetic_order": "none"}, "notes_on_the_results": {"notes": ["The remaining notes are on the crystal's structure and ground state.", "The crystal lies 7 meV per atom above another structure of this formula, a measured one (COD 2310515) in space group R-3."]}, "run_times": {"this_property": ["Our DFT code, r²SCAN single point with Bader charges (14 atoms, 256 k-points): 21 s on 4 vCPUs (AMD EPYC)."]}}